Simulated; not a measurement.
{"formula": "CdZn3Se4", "space_group": "P-43m", "property": "self-trapping of a carrier as a small polaron", "of": {"carrier": "electron"}, "method": {"name": "r²SCAN supercell at one k-point, searched from several distortions in PBEsol, with the carrier's self-interaction avoided by taking its energy from an orbital of the distorted, neutral cell and its forces from a run with a twentieth of it", "program": "VASP 6.6.1, with our DFT code for the permittivities", "known_error": "In 34 cases in oxides and halides, of which only three were free holes, it agreed with measurement on whether a carrier traps itself."}, "notes": ["A starting distortion around a single atom was calculated for Zn, and for no other element.", "The remaining notes are on the crystal's structure and ground state.", "The gap in r²SCAN is typically 20 to 30% too narrow, by our tests."], "caution": "The crystal's structure or ground state is in some doubt; see the notes after the results.", "values": {"trapping_energy_eV": 0.0}, "structure": {"cell": {"a": 5.783}, "sites": [["Cd", "1a", 0, 0, 0], ["Zn", "3c", 0, 0.5, 0.5], ["Se", "4e", 0.2615, 0.2615, 0.2615]], "relaxed_in": "r²SCAN", "starting_structure": "a calculated one from the Materials Project"}, "ground_state": {"method": "r²SCAN", "program": "our DFT code", "energy_above_hull_meV_per_atom": 14, "magnetic_order": "none"}, "notes_on_the_results": {"notes": ["The supercell has 48 atoms, and its images lie 10.0 Å apart. In that cell, at one mean-value k-point, away from Γ, VASP relaxed two starting distortions with PBEsol, in which none bound the electron, and then the likeliest of them with r²SCAN. In r²SCAN, at that k-point, the undistorted cell's lowest empty orbital is 58% on Se, 35% on Zn and 7% on Cd, counting only what lies within spheres about the atoms, which would miss much of it if it is s-like.", "No self-trapped electron was found. From the likeliest starting structure it spread too far to count as localised in both functionals, even when the forces that it exerts on the atoms were artificially increased. So the trapping energy is given as 0. A large polaron, wider than the cell, isn't ruled out.", "The remaining notes are on the crystal's structure and ground state.", "Learned potentials relaxed some other structures of this formula and put them higher, and DFT didn't calculate them, so one may still be lower."]}, "run_times": {"this_property": ["Our DFT code, r²SCAN single point (8 atoms, 54 k-points): 6 s on 4 vCPUs (Intel Xeon).", "Our DFT code, r²SCAN DFPT Γ-point phonons, permittivity and Born charges with their ground state (8 atoms, 5×5×5 k-mesh, 7×7×7 k-mesh for the density and further k-points of its own for the field's response): 54 s on 16 vCPUs (Intel Xeon).", "pydefect, finite-size charge corrections: 3 s on 4 vCPUs (AMD EPYC)."]}}